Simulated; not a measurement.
{"formula": "Y2Pt4Ga3Sn", "space_group": "P-4m2", "property": "orbital make-up of the electronic states", "method": {"name": "r²SCAN, with Löwdin's projections of the states", "program": "our DFT code", "known_error": "In our tests on 61 crystals, our DFT code and VASP agreed within 0.05 eV on a centre and 1 point on a share nine times in ten, but another choice of orbitals often changes a share by 10 to 60% of itself, and typically moves a centre by 0.1 eV, or by 0.3 for an early metal's d and 0.7 for a metal's p."}, "notes": ["Our DFT code projects the states on free atoms' orbitals, made orthogonal by Löwdin's method, and our own script averages over energy, so counts and shares are approximate.", "A shell's centre is the mean energy of the middle 80% of its filled states, over all its element's atoms, and its marks are the means around their 10% and 90% points. Its count includes its share of the bonds, so a formally empty shell has one too.", "Energies are from the Fermi level, and states are counted down to −12 eV, or −17 for Y 4d, Ga 4s, Ga 4p, Sn 5s and Sn 5p. A shell may have gaps between its marks, so its centre is a mean and needn't be a level. Weight in a distant band can pull a mark far out, and the centre too.", "Densities of states are of both spins, and are converged to about 5%, except beside narrow peaks and in dips. Those at the Fermi level are averaged over about 0.1 eV, so beside a steep edge they take in its tail.", "The rest of the states lies in shells that aren't named, such as most elements' outer s, or in no orbital, as between the atoms. Most metals' empty p shells aren't projected on, so their neighbours' counts and shares take in part of that weight.", "The d shell of Y is wide enough to take in part of the neighbours' states, so its weight in the filled states and at the Fermi level can be too high.", "These states are calculated without spin–orbit coupling, which would split Pt 5d and Sn 5p."], "structure": {"cell": {"a": 4.127, "c": 11.122}, "sites": [["Y", "2g", 0, 0.5, 0.2437], ["Pt", "1a", 0, 0, 0], ["Pt", "1b", 0.5, 0.5, 0], ["Pt", "2g", 0, 0.5, 0.6514], ["Ga", "1c", 0.5, 0.5, 0.5], ["Ga", "2g", 0, 0.5, 0.8695], ["Sn", "1d", 0, 0, 0.5]], "relaxed_in": "r²SCAN", "starting_structure": "a calculated one from the Alexandria database"}, "values": {"filled_shells": {"Y 4d": {"electrons_per_atom": 1.9, "centre_eV": -2.76, "lower_mark_eV": -7.0, "upper_mark_eV": -0.3}, "Pt 5d": {"electrons_per_atom": 9.0, "centre_eV": -3.81, "lower_mark_eV": -5.6, "upper_mark_eV": -2.2}, "Ga 4s": {"electrons_per_atom": 1.2, "centre_eV": -7.17, "lower_mark_eV": -9.7, "upper_mark_eV": -1.8}, "Ga 4p": {"electrons_per_atom": 2.3, "centre_eV": -3.63, "lower_mark_eV": -7.2, "upper_mark_eV": -0.6}, "Sn 5s": {"electrons_per_atom": 1.2, "centre_eV": -8.25, "lower_mark_eV": -10.8, "upper_mark_eV": -2.4}, "Sn 5p": {"electrons_per_atom": 2.7, "centre_eV": -3.95, "lower_mark_eV": -7.9, "upper_mark_eV": -0.5}}, "states_at_the_fermi_level_per_eV_per_atom": 0.34, "mean_states_per_eV_per_atom_in_ranges_from_the_fermi_level": {"−1.5 to 0 eV": 0.43, "−0.3 to 0 eV": 0.38, "0 to 0.3 eV": 0.37, "0 to 1.5 eV": 0.42}, "shares_at_the_fermi_level_percent": {"Y 4d": 35, "Ga 4p": 25, "Pt 5d": 20, "Sn 5p": 9, "Ga 4s": 3, "Sn 5s": 1, "the rest": 7}, "states_at_the_fermi_level_per_eV_per_atom_of_its_element": {"Y 4d": 0.59, "Pt 5d": 0.17, "Ga 4s": 0.031, "Ga 4p": 0.29, "Sn 5s": 0.021, "Sn 5p": 0.3}}, "ground_state": {"method": "r²SCAN", "program": "our DFT code", "energy_above_hull_meV_per_atom": 31, "magnetic_order": "none"}, "notes_on_the_results": {"notes": ["Within 1.5 eV of the Fermi level the density of states, per eV and atom and averaged over about 0.1 eV, is highest (0.55) at +0.40 eV. Within 1.5 eV of the Fermi level it is lowest (0.26) at the upper end of that range."]}, "run_times": {"this_property": ["Our DFT code, r²SCAN single point with density of states (10 atoms, 324 k-points, 1,536-point k-mesh for the density of states): 38 s on 16 vCPUs (AMD EPYC)."]}}